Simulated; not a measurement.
{"formula": "SrMgZrPt2", "space_group": "I-4m2", "property": "relaxed structure and formation energy", "method": {"name": "r²SCAN", "program": "our DFT code", "known_error": "On alloys and other crystals with few anions or none in our tests, it missed measured formation enthalpies by 0.05 eV per atom and volumes by 1.5% on average. Its competing phases and elements may have used any of our builds. Put on one zero, their energies agreed within 0.13 meV per atom in nine of ten, but about one magnetic run in fifty ended in another state."}, "notes": ["A learned potential took the relaxation's first steps, and DFT finished it. No distortion of lower symmetry was looked for, except any that an order of spins or orbitals brings, so the crystal may be unstable against one.", "The values with spin–orbit coupling rest on a further run, with no atom moved. All the others leave it out. In our tests on six compounds, our DFT code and VASP differed by 0.01 eV per atom on average in the coupling's effect on the formation energy.", "The hull is built from a list of measured and predicted phases of these elements, in the same method. Most of those were relaxed by a learned potential and then loosely by DFT, which in a few left the potential's cell as it was.", "In our tests the cohesive energies of 22 transition metals missed by 0.4 eV per atom on average, and a compound carries its elements' errors in proportion.", "The states at the Fermi level are averaged over about 0.1 eV.", "Our list of phases has no other structure of this formula, so none was compared."], "values": {"formation_energy_eV_per_atom": -0.875, "energy_above_hull_meV_per_atom": 87, "cohesive_energy_eV_per_atom": 4.99, "band_gap_eV": 0.0, "states_at_fermi_level_per_eV_per_atom": 0.75, "unenhanced_sommerfeld_coefficient_mJ_per_K2_per_mol_of_atoms": 1.76, "density_g_per_cm3": 8.68, "volume_Å3_per_atom": 22.71, "magnetic_order": "none", "formation_energy_with_spin_orbit_eV_per_atom": -0.861, "band_gap_with_spin_orbit_eV": 0.0, "states_at_fermi_level_with_spin_orbit_per_eV_per_atom": 0.67, "dimensions_of_bonding": 3, "is_polar": false, "nearest_neighbours_Å": {"Mg–Pt": 2.71, "Pt–Pt": 2.71, "Zr–Pt": 2.71, "Sr–Pt": 3.39}, "neighbours": {"Sr": "8 Pt at 3.39 Å, 4 Mg at 3.67 Å and 4 Zr at 3.67 Å", "Mg": "4 Pt at 2.71 Å, 4 Zr at 3.11 Å and 4 Sr at 3.67 Å [distorted cuboctahedron]", "Zr": "4 Pt at 2.71 Å, 4 Mg at 3.11 Å and 4 Sr at 3.67 Å [distorted cuboctahedron]", "Pt": "1 Pt at 2.71 Å, 2 Mg at 2.71 Å, 2 Zr at 2.71 Å and 4 Sr at 3.39 Å"}, "lowest_mixture_of_other_formulas": [{"formula": "SrMgPt", "space_group": "P4/nmm", "share_of_atoms": 0.6, "formation_energy_eV_per_atom": -0.798, "structure_is_from": "OQMD"}, {"formula": "ZrPt", "space_group": "Cmcm", "share_of_atoms": 0.4, "formation_energy_eV_per_atom": -1.207, "structure_is_from": "the Materials Project"}], "energy_above_that_mixture_meV_per_atom": 87}, "structure": {"cell": {"a": 4.393, "c": 11.767}, "sites": [["Sr", "2a", 0, 0, 0], ["Mg", "2c", 0, 0.5, 0.25], ["Zr", "2d", 0, 0.5, 0.75], ["Pt", "4e", 0, 0, 0.385]], "relaxed_in": "r²SCAN", "before_relaxation": {"source": "a calculated one from the Alexandria database", "space_group": "I-4m2", "cell": {"a": 4.402, "c": 11.909}, "sites": [["Sr", "2a", 0, 0, 0], ["Mg", "2c", 0, 0.5, 0.25], ["Zr", "2d", 0, 0.5, 0.75], ["Pt", "4e", 0, 0, 0.3852]]}}, "notes_on_the_results": {"notes": ["The formation energy is relative to fcc Sr (ferromagnetic in r²SCAN, unlike the real metal; the moments lower that metal by about 8 meV per Sr atom), hcp Mg, ω-Zr (lower in r²SCAN than its usual form) and fcc Pt.", "No lower state came from starting with parallel or opposed spins."]}, "run_times": {"relaxation_and_ground_state": ["The learned potential PET-MAD, first guess at the structure, which DFT may not use (5 atoms): 15 s on 4 vCPUs (AMD EPYC).", "Our DFT code, r²SCAN single point, 9 runs: from 5 s (5 atoms, 75 k-points, spin-polarised) to 38 s (10 atoms, 128 k-points, spin-polarised, light settings) on 4 vCPUs, summing to 2.7 min.", "Our DFT code, r²SCAN single point (10 atoms, 144 k-points, spin-polarised, light settings): 17 s on 16 vCPUs (Intel Xeon).", "Our DFT code, r²SCAN relaxation (5 atoms, 400 k-points, 4 steps): 23 s on 4 vCPUs (Intel Xeon).", "Our DFT code, r²SCAN single point with band energies (5 atoms, 400 k-points, bands at 184 k-points): 16 s on 4 vCPUs (AMD EPYC).", "Our DFT code, r²SCAN single point with density of states (5 atoms, 147 k-points, 1,176-point k-mesh for the density of states): 16 s on 4 vCPUs (AMD EPYC).", "Our DFT code, r²SCAN+SOC single point with density of states (5 atoms, 147 k-points, 1,176-point k-mesh for the density of states): 18 s on 16 vCPUs (Intel Xeon).", "Together these used 25 vCPU-minutes."]}}